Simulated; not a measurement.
{"formula": "BiMgO(AsO4)", "space_group": "P-1", "property": "Seebeck coefficient against doping and temperature", "of": {"carriers": "electrons"}, "method": {"name": "Boltzmann equation at a constant relaxation time, on r²SCAN's bands with spin–orbit coupling", "program": "The DFT code and BoltzTraP2 26.3.1", "known_error": "In our only tests with gaps over 1 eV in r²SCAN, on three oxides and TiCoSb, whose gaps reach 2.2 eV, it fell short of all 14 measured coefficients, typically by a third."}, "notes": ["BoltzTraP2 interpolated the bands from 365 k-points that symmetry leaves distinct, and misses further points near the edges by about 1 meV.", "Each mass is that of one parabolic band with as many electrons and the same conductivity or Seebeck coefficient.", "The values without an axis are for grains of all orientations side by side. In so low a symmetry the axes are the conductivity's principal ones, which are found anew at each doping and temperature.", "While one sign of carrier conducts, the coefficient depends on how the relaxation time changes with energy, and not on its length. The second set of values has scattering in proportion to the density of states, which in doped crystals missed measurements by more, nearly always falling short, and sometimes had the wrong sign.", "The highest power factor is sought among the dopings of 10¹⁷ to 10²¹ per cm³ that give the coefficient the carriers' own sign, and leave the Fermi level within 0.5 eV of the gap.", "Doping only moves the Fermi level in the static crystal's bands, which is crude at 10²¹ per cm³. Phonon drag and polarons are left out, and whether the crystal can be so doped or so heated isn't calculated.", "The remaining notes are on the crystal's structure and ground state.", "With spin–orbit coupling a gap in r²SCAN is usually too narrow, so it needn't be nearer the real one than the gap without."], "values": {"net_doping_per_cm3": [1e+18, 1e+19, 1e+20, 1e+21], "seebeck_coefficient_microvolt_per_K": {"300 K": [-626, -428, -239, -86], "600 K": [-715, -517, -320, -132], "900 K": [-750, -552, -354, -156]}, "seebeck_coefficient_with_scattering_by_density_of_states_microvolt_per_K": {"300 K": [-558, -361, -171, -44], "600 K": [-652, -454, -259, -89], "900 K": [-705, -506, -310, -124]}, "seebeck_coefficient_by_axis_microvolt_per_K": {"best conducting": {"300 K": [-619, -422, -233, -93], "600 K": [-719, -521, -325, -142], "900 K": [-758, -560, -362, -166]}, "second": {"300 K": [-622, -425, -235, -72], "600 K": [-699, -501, -304, -108], "900 K": [-728, -530, -331, -131]}, "third": {"300 K": [-659, -461, -268, -95], "600 K": [-734, -535, -338, -145], "900 K": [-763, -564, -366, -167]}}, "conductivity_over_relaxation_time_1e18_per_ohm_m_s": {"300 K": [0.017, 0.17, 1.7, 15], "600 K": [0.014, 0.14, 1.4, 12], "900 K": [0.012, 0.12, 1.1, 10]}, "conductivity_over_relaxation_time_by_axis_1e18_per_ohm_m_s": {"best conducting": {"300 K": [0.025, 0.25, 2.5, 22], "600 K": [0.021, 0.21, 2.1, 19], "900 K": [0.018, 0.17, 1.7, 16]}, "second": {"300 K": [0.018, 0.18, 1.8, 15], "600 K": [0.014, 0.14, 1.4, 11], "900 K": [0.011, 0.11, 1.0, 8.4]}, "third": {"300 K": [0.0073, 0.073, 0.76, 7.9], "600 K": [0.0076, 0.076, 0.76, 7.0], "900 K": [0.0066, 0.066, 0.66, 6.0]}}, "fermi_level_above_the_conduction_band_bottom_eV": {"300 K": [-0.12, -0.06, 0.0, 0.11], "600 K": [-0.31, -0.19, -0.06, 0.09], "900 K": [-0.52, -0.34, -0.15, 0.05]}, "conductivity_mass_in_electron_masses": {"300 K": [1.7, 1.7, 1.7, 1.9], "600 K": [2.0, 2.0, 2.0, 2.3], "900 K": [2.4, 2.4, 2.5, 2.8]}, "seebeck_mass_in_electron_masses": {"300 K": [2.8, 2.8, 2.9, 3.0], "600 K": [2.8, 2.8, 2.8, 2.6], "900 K": [2.4, 2.4, 2.4, 2.2]}, "highest_power_factor_over_relaxation_time_1e10_W_per_m_K2_s": {"300 K": 13, "600 K": 23, "900 K": 26}, "doping_at_that_power_factor_per_cm3": {"300 K": 5e+20, "600 K": 6e+20, "900 K": 7e+20}, "seebeck_coefficient_at_that_power_factor_microvolt_per_K": {"300 K": -133, "600 K": -175, "900 K": -189}, "gap_of_these_bands_eV": 3.78}, "structure": {"cell": {"a": 5.29, "b": 6.764, "c": 6.868, "alpha": 110.81, "beta": 107.95, "gamma": 95.86}, "sites": [["Bi", "2i", 0.0921, 0.2609, 0.0321], ["Mg", "2i", 0.331, 0.8656, 0.7295], ["As", "2i", 0.3425, 0.3161, 0.6127], ["O", "2i", 0.0814, 0.2751, 0.3742], ["O", "2i", 0.234, 0.1549, 0.7258], ["O", "2i", 0.2688, 0.9998, 0.0477], ["O", "2i", 0.3721, 0.7394, 0.4277], ["O", "2i", 0.4181, 0.5832, 0.7921]], "relaxed_in": "r²SCAN", "starting_structure": "a guess, made by putting other elements into another crystal's structure, and relaxing or resizing it with learned potentials"}, "ground_state": {"method": "r²SCAN", "program": "dft", "energy_above_hull_meV_per_atom": 0, "magnetic_order": "none"}, "notes_on_the_results": {"notes": ["The bands have a gap of 3.78 eV, against a gap of 4.07 eV without spin–orbit coupling.", "Within 0.3 eV of their bottom, the conduction bands have minima at the zone-boundary point k = (0, 0, 0.5) (one valley) and at a point near k = (0.42, 0.1, −0.35) (2 valleys, 0.06 eV higher). Here k is in the reciprocal axes of the conventional cell. Valleys with a barrier of under 15 meV between them count as one.", "The remaining notes are on the crystal's structure and ground state.", "Without spin–orbit coupling, a wide gap in r²SCAN of an oxide of Bi is typically within about 10% of the measured edge of absorption."]}, "run_times": {"this_property": ["r²SCAN+SOC single point with band energies, 3 runs (16 atoms, 48 k-points): from 31 s (bands at 101 k-points) to 52 s (bands at 152 k-points) on 16 vCPUs (AMD EPYC), summing to 2.2 min.", "BoltzTraP2, band interpolation and Boltzmann transport (16 atoms, 11 bands, 365 irreducible k-points): 8 s on 4 vCPUs (Intel Xeon).", "BoltzTraP2, band interpolation and search for valleys (16 atoms, 11 bands, 365 irreducible k-points): 2 s on 4 vCPUs (Intel Xeon).", "Together these used 36 vCPU-minutes."]}}